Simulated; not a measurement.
{"formula": "FePt2Al4", "space_group": "R-3m", "property": "magnetic ground state among collinear orders", "method": {"name": "r²SCAN", "program": "dft", "known_error": "On metals of V to Ni other than oxides and halides in our tests, it told rightly whether a magnet has a net moment or is an antiferromagnet in 82 of 96, made strong magnets' net moments 14% too large on average, and gave moments to 13 of 22 that have no magnetic order. Its competing phases and elements may have used any of our builds. Put on one zero, their energies agreed within 0.13 meV per atom in nine of ten, but about one magnetic run in fifty ended in another state."}, "notes": ["The moments are spins alone, and a site's is that within a sphere whose radius is about 0.4 of its atom's shortest bond.", "The values with spin–orbit coupling rest on a further run, with no atom moved and the spins started along c. All the others leave it out.", "r²SCAN puts the magnetic metals Cr, Fe and Co too low in energy beside many of their compounds, so one that has been made can seem unstable, most of all where that element is among its competing phases.", "Plain r²SCAN's moments in the antiferromagnetic metals that we tested were about right where the measured ones are large, but 1 to 2 μB too high where those are about 2 μB or less. Plain r²SCAN also gives moments, small or large, to many metals that have no magnetic order."], "caution": "Some of these results are doubtful; see the notes after them.", "structure": {"cell": {"a": 4.213, "c": 20.427}, "sites": [["Fe", "3a", 0, 0, 0], ["Pt", "6c", 0, 0, 0.252], ["Al", "6c", 0, 0, 0.1284], ["Al", "6c", 0, 0, 0.3795]], "relaxed_in": "r²SCAN", "starting_structure": "a guess, made by putting other elements into another crystal's structure, and relaxing or resizing it with learned potentials"}, "values": {"magnetic_order": "antiferromagnetic", "kind_of_order_is_decided_in_this_method": true, "net_moment_μB_per_formula_unit": 0.0, "site_moments_μB": {"Fe": [2.25, -2.25]}, "with_spin_orbit": {"sizes_of_spin_moments_μB": {"Fe": 2.26}}, "without_it_on_the_same_k_points": {"sizes_of_spin_moments_μB": {"Fe": 2.25}}, "list_of_orders": [{"order": "spins opposed in 2/3 of the Fe–Fe pairs at 4.19 Å, 2/3 at 7.20 Å and 1/3 at 7.26 Å (1.7 μB on Fe)", "energy_meV_per_magnetic_atom": -53}, {"order": "spins opposed in 2/3 of the Fe–Fe pairs at 4.19 Å, half at 7.20 Å and 1/3 at 7.26 Å (1.8 μB on Fe)", "energy_meV_per_magnetic_atom": -52}, {"order": "spins opposed in 2/3 of the Fe–Fe pairs at 4.19 Å, 1/3 at 7.20 Å and 1/3 at 7.26 Å", "energy_meV_per_magnetic_atom": -50}, {"order": "spins opposed in 2/3 of the Fe–Fe pairs at 4.19 Å, half at 7.20 Å and 2/3 at 7.26 Å", "energy_meV_per_magnetic_atom": -37}, {"order": "the ground state's order (spins opposed in 2/3 of the Fe–Fe pairs at 4.19 Å, 2/3 at 7.20 Å and 2/3 at 7.26 Å)", "energy_meV_per_magnetic_atom": -31}, {"order": "parallel spins (1.4 μB on Fe)", "energy_meV_per_magnetic_atom": 0}]}, "ground_state": {"method": "r²SCAN", "program": "dft", "energy_above_hull_meV_per_atom": 3}, "notes_on_the_results": {"notes": ["By their coarse meshes of k-points, the list's energies can be several meV off.", "Spins are opposed in 2/3 of the Fe–Fe pairs at 4.21 Å. The spins form alternating (012) layers, 3.4 Å apart.", "This is the lowest state found from 14 collinear starts. The list's distances and energies, per Fe, are from rougher runs with fewer k-points, on the structure relaxed from parallel spins. With the two compared states relaxed and with the full k-points, this state lies 100 meV per Fe below parallel spins. The order that is lowest in the list was relaxed too, and ended clearly higher. The list leaves out further states, from −35 up.", "By our own fit to the orders' energies, the Fe–Fe pairs at 4.19 Å favour opposed spins, yet this order has 1/3 of them parallel. So a non-collinear order, which this search leaves out, may be lower.", "In its magnetic order, a distortion strains the crystal by up to 2.2% and shifts atoms by up to 0.07 Å, which is averaged out in the structure that is given."]}}